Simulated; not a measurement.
{"material": "amorphous Si₃₆As₂₈Se₃₆", "nominal_atomic_percent": {"As": 28.0, "Se": 36.0, "Si": 36.0}, "how_its_cells_were_made": "A learned potential (a NEP) cooled 6 melts of about 100 atoms (starting temperature 1200 K) at 0.7 K/ps, under 0.3 GPa, and another, PET-MAD, annealed them. VASP, in r²SCAN+rVV10 without spin, then relaxed each glass's atoms and volume at 0 K. The melts were cooled under a load, which was chosen to bring six trial glasses near their measured densities. So fast a quench leaves more disorder than a real glass has, and the composition may really crystallise or unmix.", "cell": "Number 2 of 6. One cell's values scatter about the glass's.", "atoms_in_the_cell": {"As": 28, "Se": 36, "Si": 36}, "structure": {"method": "A learned potential's quench, last relaxed in r²SCAN+rVV10 by our DFT code.", "cubic_cell_side_angstrom": 14.11, "positions_angstrom": {"As": [[3.47, 10.33, 1.3], [2.24, 6.95, 7.17], [13.59, 2.53, 10.7], [4.08, 8.41, 6.36], [9.18, 9.46, 5.07], [3.86, 5.14, 7.59], [3.75, 1.76, 8.94], [0.41, 4.43, 9.42], [0.87, 10.39, 6.4], [7.96, 11.82, 3.01], [2.11, 8.36, 9.19], [6.74, 11.62, 13.71], [3.62, 11.27, 3.6], [10.37, 11.19, 6.45], [4.89, 5.4, 9.77], [9.38, 9.17, 9.17], [10.51, 7.5, 5.6], [8.5, 2.09, 0.88], [14.01, 0.37, 9.57], [3.66, 10.04, 8.18], [2.74, 13.28, 6.7], [8.81, 10.85, 0.84], [3.54, 8.24, 12.64], [7.01, 6.25, 9.02], [12.65, 9.09, 5.36], [0.36, 6.07, 13.04], [9.29, 2.45, 11.09], [1.43, 8.91, 1.43]], "Se": [[5.66, 1.66, 13.01], [0.4, 9.53, 11.98], [7.39, 2.34, 7.97], [1.63, 12.59, 3.22], [12.38, 7.03, 2.1], [10.07, 13.93, 8.58], [11.4, 7.96, 12.04], [3.39, 6.32, 3.72], [12.16, 10.42, 3.35], [10.5, 5.64, 9.02], [9.08, 0.81, 5.15], [9.87, 12.46, 11.89], [6.78, 13.53, 10.28], [5.75, 9.95, 9.48], [1.39, 0.4, 13.34], [7.31, 8.61, 12.43], [13.01, 8.13, 8.53], [10.8, 4.57, 13.94], [7.94, 6.11, 1.82], [7.21, 4.8, 12.45], [5.42, 8.92, 1.66], [13.38, 5.19, 4.91], [1.61, 2.81, 6.13], [12.25, 11.3, 10.11], [1.59, 3.74, 1.95], [10.11, 4.13, 3.62], [7.05, 8.96, 6.13], [3.06, 3.53, 11.95], [2.64, 12.4, 10.41], [4.82, 0.12, 2.29], [4.89, 4.24, 1.06], [5.15, 2.0, 5.17], [12.37, 1.26, 1.26], [13.04, 13.72, 5.35], [12.51, 11.71, 0.08], [6.7, 12.84, 6.75]], "Si": [[2.18, 7.06, 0.11], [7.19, 8.54, 8.4], [0.9, 12.48, 5.39], [6.82, 0.95, 6.28], [8.35, 0.98, 9.6], [5.57, 7.88, 13.73], [13.45, 11.59, 12.04], [10.76, 7.66, 7.94], [2.17, 14.08, 8.88], [9.86, 7.24, 10.54], [3.07, 5.46, 1.64], [6.65, 13.04, 1.46], [10.33, 12.51, 14.09], [6.34, 5.78, 0.2], [12.73, 9.12, 10.58], [2.53, 9.59, 4.98], [1.1, 2.47, 12.46], [7.75, 6.69, 11.26], [2.29, 3.52, 8.25], [9.28, 4.32, 1.51], [1.75, 7.93, 3.54], [9.7, 13.4, 3.41], [3.37, 1.43, 6.59], [12.46, 3.56, 1.07], [10.23, 0.42, 1.38], [11.45, 12.21, 4.58], [3.34, 6.96, 10.63], [12.19, 4.92, 2.97], [13.64, 7.31, 4.03], [0.38, 3.94, 0.01], [1.77, 5.28, 11.23], [7.98, 1.46, 12.67], [7.8, 13.28, 12.33], [0.82, 13.33, 11.45], [9.0, 13.08, 6.78], [6.35, 1.1, 0.96]]}}, "density": {"method": "The volume that VASP's r²SCAN+rVV10 gave after the learned potential's quench.", "known_error": "It was about 4% under the measured density in 32 chalcogenide glasses and films.", "g_per_cm3": 3.52}, "thermal_conductivity": {"method": "Calculated by the harmonic theory of Allen and Feldman, in r²SCAN+rVV10 without spin, by our plane-wave PAW DFT code. That relaxed the cell's atoms again at its volume, to 0.003 eV/Å, and found its force constants by perturbation theory, at 300 eV and Γ. They were interpolated to 4×4×4 wavevectors, with the long-ranged forces of the Born charges. A mode's diffusivity sums its couplings to the others by the heat flux, and we gave that sum's delta function a Gaussian's standard deviation of 0.58 meV, which is four spacings of the lower half of the modes. The modes have Bose–Einstein statistics, and the structure is frozen at every temperature. Anharmonicity, the long free paths of sound waves, any electrons' heat and a film's interfaces are left out.", "known_error": "It usually reads low, and it failed its check on changes. For about 35 chalcogenide glasses and films at room temperature, it gave a median of about 0.75 of the measured value, and 0.6 to 1.15 for eight in ten. Most bulk selenides read about 0.7, as did Ge₂Sb₂Te₅, the best-measured film, while one laboratory's films and two Te-rich glasses mostly read high. It followed the changes among bulk Ge–Ga–Se glasses, but among like tellurides it did worse than assuming none. Other temperatures are unchecked, and many such glasses soften or crystallise below 600 K.", "at_300_k_w_per_m_k": 0.174, "along_x_y_and_z_at_300_k_w_per_m_k": [0.186, 0.152, 0.185], "by_temperature_w_per_m_k": {"100 K": 0.145, "150 K": 0.159, "200 K": 0.167, "250 K": 0.171, "300 K": 0.174, "400 K": 0.177, "500 K": 0.179, "600 K": 0.18}}, "dielectric_response": {"method": "Perturbation theory in r²SCAN+rVV10 by our DFT code, on one shifted k-point, with the ions' part from the harmonic modes at Γ. One soft mode can dominate that part in a cell.", "known_error": "These weren't checked against measurements, and defect levels in a quenched cell's gap can inflate them. In 99 chalcogenide cells the electronic constant was a median 6% above that of a method in VASP, and the static one 9%. In this cell, the program warned that the k-points may be too few for this response.", "electronic_dielectric_constant": 7.31, "static_dielectric_constant": 9.91, "mean_born_charges_e": {"As": -0.34, "Se": -1.34, "Si": 1.6}}, "run_times": ["r²SCAN+rVV10 relaxation, perturbation theory with a field and Allen–Feldman sums in our DFT code (100 atoms): 1,006 s on 16 vCPUs (AMD EPYC)."]}